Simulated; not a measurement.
{"formula": "CsInF4·2H2O", "space_group": "C2/c", "property": "band gap under pressure", "method": {"name": "r²SCAN, from cells of slightly less and more volume with the shape and atoms relaxed, at 0 K", "program": "dft", "known_error": "In our tests of r²SCAN on nine mostly stiff crystals without moments, the gap's dE/d ln V was on average 1.0 eV from the measured one and its dE/dP 7 meV per GPa, though a soft crystal's error per GPa can be many times that."}, "notes": ["The remaining notes are on the crystal's structure and ground state.", "The gap in r²SCAN is typically 20 to 30% too narrow, by our tests."], "values": {"gap_slope_with_pressure_meV_per_GPa": 61.8, "gap_slope_with_log_volume_eV": -1.47, "least_direct_gap_slope_with_log_volume_eV": -1.63, "hydrostatic_bulk_modulus_GPa": 23.8}, "structure": {"cell": {"a": 12.264, "b": 6.842, "c": 9.277, "beta": 124.09}, "sites": [["Cs", "4e", 0, 0.2223, 0.25], ["In", "4c", 0.25, 0.25, 0], ["O", "8f", 0.1303, 0.3585, 0.7343], ["H", "8f", 0.0512, 0.2796, 0.6506], ["H", "8f", 0.1743, 0.4021, 0.6762], ["F", "8f", 0.0781, 0.1653, 0.9751], ["F", "8f", 0.2344, 0.4726, 0.5785]], "relaxed_in": "r²SCAN", "starting_structure": "a calculated one from the Open Quantum Materials Database"}, "ground_state": {"method": "r²SCAN", "program": "dft", "energy_above_hull_meV_per_atom": 0, "band_gap_eV": 5.9, "magnetic_order": "none"}, "notes_on_the_results": {"notes": ["With 2% less and more volume (steps of 0.02 in ln V), and the shape and atoms relaxed, the pressure changes by +0.50 and −0.45 GPa, which is a bulk modulus of 23.8 GPa. Each 1% of volume changes a by 0.02%, b by 0.54% and c by 0.35%, and the angles too.", "The r²SCAN gap changes by +30 meV when squeezed and by −29 meV when stretched, so dE/d ln V is −1.47 eV and dE/dP is 61.8 meV per GPa.", "The least direct gap changes by +33 meV when squeezed and by −33 meV when stretched, so its dE/d ln V is −1.63 eV and its dE/dP is 68.5 meV per GPa."]}, "run_times": {"this_property": ["r²SCAN relaxation in a fixed cell, 7 runs (24 atoms, 120 k-points): from 7 s (2 steps) to 13 s (6 steps) on 16 vCPUs (AMD EPYC), summing to 72 s.", "r²SCAN single point with band energies, 3 runs (24 atoms, 36 k-points, bands at 47 k-points): 5 s each on 16 vCPUs (AMD EPYC), summing to 15 s.", "Together these used 23 vCPU-minutes."]}}